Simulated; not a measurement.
{"formula": "Cs3CeAc2Te6", "space_group": "C2/m", "property": "magnetic ordering temperature, exchange couplings and magnons", "method": {"name": "r²SCAN+rVV10 fit to collinear orders' energies, with a classical Monte Carlo", "program": "The DFT code and UppASD 6.0.2", "known_error": "Our tests had too few crystals with such spins to give its error."}, "notes": ["These values belong to the calculated collinear order, which may well not be the real one, and another order would have others.", "The couplings are from the energies of collinear orders, with the relaxed crystal held. 10 runs were made, in cells of up to 24 atoms. The k-meshes have 8 to 12 points.", "The remaining notes are on the crystal's structure and ground state.", "r²SCAN leaves the 4f electron of trivalent Ce at the Fermi level, which can make an insulator a metal. A partly filled 4f shell has several states in r²SCAN, and a calculation can end in one that is up to 0.1 eV per atom above the lowest.", "r²SCAN+rVV10 can choose the wrong magnetic order, or give one to a crystal that really has none."], "caution": "Some of these results are doubtful; see the notes after them.", "structure": {"cell": {"a": 8.329, "b": 14.426, "c": 9.297, "beta": 107.39}, "sites": [["Cs", "2a", 0, 0, 0], ["Cs", "4g", 0, 0.3307, 0], ["Ce", "2d", 0, 0.5, 0.5], ["Ac", "4h", 0, 0.1664, 0.5], ["Te", "4i", 0.244, 0, 0.7029], ["Te", "8j", 0.2291, 0.338, 0.7017]], "relaxed_in": "r²SCAN+rVV10", "starting_structure": "a calculated one from the Alexandria database"}, "values": {"curie_temperature_K": null}, "ground_state": {"method": "r²SCAN+rVV10", "program": "dft", "energy_above_hull_meV_per_atom": 3, "magnetic_order": "ferromagnetic", "kind_of_order_is_decided_in_this_method": false}, "notes_on_the_results": {"notes": ["The fit is too poor for any of the figures below to be given as a value. Such a misfit comes from couplings of more than two spins, from orbitals that are filled differently in different orders, or from longer couplings than could be fitted.", "They are fitted to E = −Σ J e·e over pairs of unit vectors, so a positive J favours parallel spins. There are 3 couplings, out to 9.3 Å, which take in those of longer bonds. Of the couplings, 1 is too small to tell from none, and taken as none. The fit misses the energies by 0.01 meV per spin, where those energies span 0.03 meV per spin. The spins are Ce 1.0 μB, by the orders' net moments. Spin–orbit coupling is left out, and the functional describes the f moments of Ce badly, so what follows may be far from the truth.", "No coupling reaches 0.01 meV, so its spins are as good as free, and there are no values.", "The remaining notes are on the crystal's structure and ground state.", "The magnetic order is undecided, since the lowest states are too close to rank with confidence. The spins lie 8.3 Å or more apart and hardly couple, so they would be paramagnetic at all but the lowest temperatures.", "Beside the open 4f shell of trivalent Ce, the gap in r²SCAN+rVV10 usually opens at the 4f levels, and one of this size was typically a third of HSE06's in our tests."]}, "run_times": {"this_property": ["r²SCAN+rVV10 single point, 10 runs (24 atoms, spin-polarised): from 86 s to 2.6 min (both of those: 12 k-points) on 16 vCPUs (Intel Xeon), summing to 19 min."]}}